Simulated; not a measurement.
{"formula": "K3CeCl6", "space_group": "R-3", "property": "magnetic ordering temperature, exchange couplings and magnons", "method": {"name": "r²SCAN+U (U = 1 eV on Ce) fit to collinear orders' energies, with a classical Monte Carlo", "program": "The DFT code and UppASD 6.0.2", "known_error": "Our tests had too few crystals with such spins to give its error."}, "notes": ["These values belong to the calculated collinear order, which may well not be the real one, and another order would have others.", "The couplings are from the energies of collinear orders, with the relaxed crystal held. 10 runs were made, in cells of up to 40 atoms. The k-meshes have 8 to 27 points.", "An element's sites are numbered as they come in the structure.", "The remaining notes are on the crystal's structure and ground state.", "In our tests on UO₂, CeO₂ and CeF₃, the gap in r²SCAN+U was about 1 to 3 eV too narrow (against the measured gaps in Chen and Kaltsoyannis, J. Phys. Chem. C 126, 11426, 2022; Lukens et al., Chemical Science, 2023; and Itoh et al., Journal of Luminescence, 2009).", "r²SCAN+U can choose the wrong magnetic order, or give one to a crystal that really has none."], "caution": "The crystal's structure or ground state is in some doubt; see the notes after the results.", "values": {"curie_temperature_K": null}, "structure": {"cell": {"a": 12.77, "c": 15.107}, "sites": [["K", "18f", 0.0469, 0.2711, 0.2033], ["Ce", "3a", 0, 0, 0], ["Ce", "3b", 0, 0, 0.5], ["Cl", "18f", 0.0232, 0.1946, 0.402], ["Cl", "18f", 0.0304, 0.186, 0.8895]], "relaxed_in": "r²SCAN+U (U = 1 eV on Ce)", "starting_structure": "a calculated one from the Alexandria database"}, "ground_state": {"method": "r²SCAN+U", "program": "dft", "energy_above_hull_meV_per_atom": 30, "magnetic_order": "ferromagnetic", "kind_of_order_is_decided_in_this_method": false}, "notes_on_the_results": {"notes": ["Because of the f moments of Ce, none of the figures below is given as a value.", "They are fitted to E = −Σ J e·e over pairs of unit vectors, so a positive J favours parallel spins. There are 4 couplings, out to 8.9 Å, which take in those of longer bonds. The fit misses the energies by 0.00 meV per spin, where those energies span 0.00 meV per spin. The spins are Ce1 1.0 and Ce2 1.0 μB, by the orders' net moments. Spin–orbit coupling is left out, and the functional describes the f moments of Ce badly, so what follows may be far from the truth.", "No coupling reaches 0.01 meV, so its spins are as good as free, and there are no values.", "The remaining notes are on the crystal's structure and ground state.", "The magnetic order is undecided, since the lowest states are too close to rank with confidence. The spins lie 7.6 Å or more apart and hardly couple, so they would be paramagnetic at all but the lowest temperatures."]}, "run_times": {"this_property": ["r²SCAN+U single point, 10 runs (spin-polarised): from 18 s (20 atoms, 3×3×3 k-mesh) to 3.0 min (40 atoms, 9 k-points) on 16 vCPUs (Intel Xeon), summing to 13 min."]}}